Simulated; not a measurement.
{"material": "Mg₂Er on AlGaN₂(10-10)", "family": "contacts to nitride semiconductors", "design": {"semiconductor": "AlGaN2", "face": "(10-10)", "contact": "Mg2Er"}, "name": "Mg₂Er on AlGaN₂(10-10)", "semiconductor": "AlGaN2", "semiconductor_face": "(10-10)", "contact": "Mg2Er", "contact_structure": "relaxed from COD 1524755", "contact_space_group": "P6_3/mmc", "spin": "none, so any magnetic order is left out", "terminating_element": null, "segregated_element": null, "method": "Periodic cells of alternating semiconductor and contact, each with two interfaces and its own orientation of the contact, which takes the strain. The learned potential PET-MAD chose each cell's endings and arrangement. Our DFT code then relaxed all but the semiconductor's middle in r²SCAN (PAW, 480 eV). That build's own runs of the bulk crystals set its energies and levels against tables of the crystals' lattices, energies of formation and HSE06 band edges. A barrier joins r²SCAN's Fermi level to the bulk's HSE06 band edges through the electrostatic potential in that middle, with spin–orbit coupling in the valence edge. It is the named face's, and the interface energy is the mean of that face's and the opposite one's. The interface energy is against the bulk semiconductor and the strained contact, whose strain energy is the learned potential's, at the chemical potentials given, which are in the middle of any range that is left free, and against the pure element for any added atoms. That with no reservoir has each cell at the potentials that favour it least, of those that the two crystals allow with the difference between the two mixed elements held as given. A relaxation has settled once its forces are under 0.12 eV/Å and the next step promises under 0.03 eV, or once they are under 0.35 eV/Å and two steps have gained under 0.03 eV.", "check_against_measurements": {"summary": "This method failed its comparison with measurements on such contacts. Against published electron barriers of 13 contacts on GaN and AlN, it was 1.16 eV off (root mean square), though studies of n-type and p-type layers differ by more than that among themselves. Within one study, the difference between two contacts was 1.00 eV off, which is worse than the 0.42 eV of predicting none. AlGaN₂, BN, most compounds and interface energies are unchecked. That comparison came before the search was made to favour stoichiometric faces, and a rerun of most of its cases was still worse than predicting none. The calculated gaps of GaN and AlN are 3.15 and 5.61 eV, against a measured 3.43 (Liu et al., MRS Proceedings) and 6.02 (Physical Review B 82, 075208, 2010). So these values are this method's, and aren't known to be a real contact's.", "properties": {}}, "notes": ["this face is nonpolar, but the ordered crystal's two sides differ, so the barrier is one side's, and is rough, as the potential's slope in the semiconductor's middle is followed in a straight line to the face", "the 4f electrons of Er are held in the core, as for a trivalent atom", "every interface is clean and at 0 K; the search lets the outer 3 to 4 Å of each crystal mix, which for a reactive metal can take up most or all of the contact, as that may be only 11 Å thick", "the search is short and can miss the lowest arrangement, and the barriers have no image lowering or band bending", "the k-mesh is shifted to leave out the zone's centre, so states at a band's very edge aren't sampled; a negative barrier means that the Fermi level lies in the band, and its size is rough", "VASP supplied the band edges' small steps from the k-mesh to the true extrema, and the spin–orbit shift", "the learned potential was given Y in place of Er", "the two mixed elements' chemical potentials differ as the energies of formation of AlN and GaN do, or as nearly as the contact allows", "in choosing the cells, any more or less N than a stoichiometric face has was priced at whichever end of the semiconductor's range of chemical potentials favours it least", "AlGaN₂ is an ordered crystal, which stands for the alloy with equal parts"], "caution": "Some of these results are doubtful; see the notes after them.", "electron_barrier_eV": 1.24, "hole_barrier_eV": 2.95, "hse06_band_gap_eV": 4.18, "interface_energy_J_per_m2": -0.97, "interface_energy_with_no_reservoir_J_per_m2": -0.63, "values_are": "means over the cells", "cells_without_a_result": 0, "barrier_standard_error_eV": 0.27, "barrier_standard_error_is": "from the 0.27 eV by which such a contact's cells usually scatter", "chemical_potentials_against_the_elements_eV": {"Al": -2.6, "Ga": -0.65, "N": -0.65, "Mg": -0.06, "Er": -0.12}, "cells": [{"contact_face": "(0001)", "contact_strains_percent": [4.8, -1.9], "area_angstrom2": 32.1, "formula": "Al18Er7Ga20Mg13N40", "electron_barrier_eV": 1.24, "hole_barrier_eV": 2.95, "interface_energy_J_per_m2": -0.97, "rough_electron_barrier_at_the_opposite_face_eV": 2.05, "k_mesh": [6, 6, 1], "largest_force_eV_per_angstrom": 0.093, "relaxation_settled": true, "thickest_mixed_layer_angstrom": 2.7, "contact_atoms": 20, "contact_atoms_over_3.6_angstrom_from_the_semiconductors": 7, "structure_from_the_learned_potential": {"lattice_angstrom": [[3.145, 5.098, 0.0], [-3.145, 5.098, 0.0], [0.323, 1.762, 42.062]], "species": ["Mg", "Mg", "Mg", "Ga", "Ga", "Mg", "Er", "N", "N", "Er", "N", "N", "Al", "Al", "Ga", "N", "N", "Ga", "Al", "N", "Al", "N", "N", "N", "Ga", "Ga", "Al", "N", "Al", "N", "Ga", "N", "Ga", "N", "Al", "N", "Al", "N", "Ga", "N", "Ga", "N", "Al", "N", "Al", "N", "Ga", "N", "Ga", "N", "Al", "N", "Al", "N", "Ga", "N", "Ga", "N", "Al", "N", "Al", "N", "Ga", "N", "Ga", "N", "Al", "Al", "N", "N", "N", "N", "Ga", "Ga", "Al", "Al", "N", "N", "N", "N", "Ga", "Ga", "Mg", "Er", "N", "Mg", "N", "Mg", "Mg", "Er", "Mg", "Er", "Mg", "Mg", "Mg", "Er", "Mg", "Er"], "cartesian_positions_angstrom": [[-1.604, 3.084, -17.6], [-0.012, 0.48, -17.228], [-0.06, 5.582, -17.201], [0.342, 3.012, -15.89], [-0.4, 8.146, -15.883], [1.574, 5.438, -14.228], [-1.578, 3.802, -13.439], [-0.12, 5.478, -13.168], [0.116, 0.383, -13.161], [-1.576, 7.141, -13.159], [-0.009, 8.263, -11.456], [0.005, 3.167, -11.456], [0.052, 5.076, -11.341], [3.092, 5.075, -11.337], [1.571, 7.62, -10.498], [-1.574, 5.682, -10.46], [1.571, 5.659, -10.412], [-1.575, 7.667, -10.382], [-1.572, 5.096, -8.635], [-1.573, 3.198, -8.664], [1.573, 5.113, -8.598], [1.572, 3.22, -8.602], [0.006, 0.581, -7.717], [-0.007, 5.679, -7.717], [0.011, 7.642, -7.716], [-0.012, 2.545, -7.716], [-0.002, 5.106, -5.896], [-0.003, 3.211, -5.908], [0.003, 0.009, -5.896], [0.002, 8.308, -5.908], [-1.573, 2.55, -4.994], [1.573, 5.681, -4.994], [1.573, 2.55, -4.994], [-1.573, 5.681, -4.994], [1.573, 5.109, -3.178], [1.573, 3.217, -3.178], [-1.573, 5.109, -3.178], [-1.573, 3.217, -3.178], [0.0, 2.55, -2.27], [0.0, 0.584, -2.27], [0.0, 7.647, -2.27], [0.0, 5.681, -2.27], [0.0, 0.012, -0.454], [0.0, 8.314, -0.454], [0.0, 5.109, -0.454], [0.0, 3.217, -0.454], [1.573, 2.55, 0.454], [-1.573, 5.681, 0.454], [-1.573, 2.55, 0.454], [1.573, 5.681, 0.454], [-1.573, 5.109, 2.27], [-1.573, 3.217, 2.27], [1.573, 5.109, 2.27], [1.573, 3.217, 2.27], [0.0, 7.647, 3.178], [0.0, 5.681, 3.178], [0.0, 2.55, 3.178], [0.0, 0.584, 3.178], [0.0, 5.109, 4.994], [0.0, 3.217, 4.994], [0.0, 0.012, 4.994], [0.0, 8.314, 4.994], [-1.573, 2.557, 5.906], [1.574, 5.689, 5.893], [1.573, 2.556, 5.905], [-1.574, 5.688, 5.896], [1.577, 5.107, 7.671], [-1.573, 5.11, 7.678], [-1.574, 3.218, 7.76], [1.571, 3.214, 7.76], [0.008, 5.698, 8.556], [-0.005, 0.584, 8.581], [-0.002, 2.546, 8.668], [-0.002, 7.66, 8.677], [0.014, 5.086, 10.284], [0.017, 10.189, 10.337], [0.006, 3.183, 10.542], [-0.004, 8.293, 10.584], [-1.556, 5.588, 11.274], [1.552, 5.624, 11.357], [1.584, 7.602, 11.51], [-1.587, 7.531, 11.559], [-0.185, 4.794, 12.732], [-0.299, 9.726, 13.117], [-1.481, 3.284, 13.45], [0.613, 2.581, 14.45], [0.952, 4.919, 14.547], [0.685, 7.07, 14.74], [-1.131, 4.742, 15.274], [1.901, 4.771, 16.597], [-1.29, 2.97, 17.472], [-1.292, 6.497, 18.018], [1.863, 6.391, 19.882], [0.322, 3.928, 19.861], [0.256, 9.026, 19.89], [-1.287, 6.494, 21.638], [-1.285, 2.991, 22.291], [1.861, 4.774, 23.186]]}, "structure_relaxed_in_r2scan": {"lattice_angstrom": [[3.145, 5.098, 0.0], [-3.145, 5.098, 0.0], [0.34, 1.796, 41.889]], "species": ["Mg", "Mg", "Mg", "Ga", "Ga", "Mg", "Er", "N", "N", "Er", "N", "N", "Al", "Al", "Ga", "N", "N", "Ga", "Al", "N", "Al", "N", "N", "N", "Ga", "Ga", "Al", "N", "Al", "N", "Ga", "N", "Ga", "N", "Al", "N", "Al", "N", "Ga", "N", "Ga", "N", "Al", "N", "Al", "N", "Ga", "N", "Ga", "N", "Al", "N", "Al", "N", "Ga", "N", "Ga", "N", "Al", "N", "Al", "N", "Ga", "N", "Ga", "N", "Al", "Al", "N", "N", "N", "N", "Ga", "Ga", "Al", "Al", "N", "N", "N", "N", "Ga", "Ga", "Mg", "Er", "N", "Mg", "N", "Mg", "Mg", "Er", "Mg", "Er", "Mg", "Mg", "Mg", "Er", "Mg", "Er"], "cartesian_positions_angstrom": [[-1.603, 3.054, -17.614], [-0.019, 0.451, -17.242], [-0.056, 5.558, -17.203], [0.318, 3.002, -15.828], [-0.375, 8.151, -15.822], [1.576, 5.452, -14.222], [-1.58, 3.854, -13.437], [-0.127, 5.5, -13.148], [0.124, 0.405, -13.138], [-1.578, 7.14, -13.167], [-0.006, 8.275, -11.446], [0.007, 3.178, -11.447], [0.051, 5.087, -11.339], [3.095, 5.086, -11.333], [1.574, 7.627, -10.507], [-1.572, 5.694, -10.444], [1.572, 5.67, -10.402], [-1.572, 7.679, -10.394], [-1.572, 5.104, -8.639], [-1.572, 3.207, -8.652], [1.572, 5.118, -8.603], [1.573, 3.224, -8.596], [0.006, 0.587, -7.709], [-0.005, 5.685, -7.708], [0.012, 7.646, -7.722], [-0.011, 2.548, -7.722], [-0.002, 5.107, -5.903], [-0.002, 3.212, -5.898], [0.002, 0.009, -5.903], [0.002, 8.31, -5.898], [-1.573, 2.55, -4.994], [1.573, 5.681, -4.994], [1.573, 2.55, -4.994], [-1.573, 5.681, -4.994], [1.573, 5.109, -3.178], [1.573, 3.217, -3.178], [-1.573, 5.109, -3.178], [-1.573, 3.217, -3.178], [0.0, 2.55, -2.27], [0.0, 0.584, -2.27], [0.0, 7.647, -2.27], [0.0, 5.681, -2.27], [0.0, 0.012, -0.454], [0.0, 8.314, -0.454], [0.0, 5.109, -0.454], [0.0, 3.217, -0.454], [1.573, 2.55, 0.454], [-1.573, 5.681, 0.454], [-1.573, 2.55, 0.454], [1.573, 5.681, 0.454], [-1.573, 5.109, 2.27], [-1.573, 3.217, 2.27], [1.573, 5.109, 2.27], [1.573, 3.217, 2.27], [0.0, 7.647, 3.178], [0.0, 5.681, 3.178], [0.0, 2.55, 3.178], [0.0, 0.584, 3.178], [0.0, 5.109, 4.994], [0.0, 3.217, 4.994], [0.0, 0.012, 4.994], [0.0, 8.314, 4.994], [-1.574, 2.556, 5.916], [1.575, 5.689, 5.887], [1.573, 2.555, 5.917], [-1.574, 5.689, 5.89], [1.579, 5.112, 7.684], [-1.573, 5.113, 7.69], [-1.575, 3.219, 7.747], [1.572, 3.216, 7.751], [0.009, 5.705, 8.556], [-0.002, 0.591, 8.581], [-0.003, 2.553, 8.682], [-0.002, 7.668, 8.696], [0.014, 5.101, 10.304], [0.022, 10.201, 10.36], [-0.006, 3.194, 10.521], [-0.002, 8.3, 10.558], [-1.552, 5.611, 11.284], [1.565, 5.622, 11.354], [1.578, 7.601, 11.519], [-1.594, 7.554, 11.576], [-0.203, 4.77, 12.753], [-0.315, 9.692, 13.134], [-1.519, 3.254, 13.395], [0.615, 2.588, 14.488], [0.948, 4.896, 14.521], [0.709, 7.069, 14.766], [-1.143, 4.791, 15.28], [1.863, 4.746, 16.544], [-1.296, 2.979, 17.42], [-1.337, 6.511, 17.946], [1.832, 6.384, 19.768], [0.316, 3.93, 19.775], [0.234, 9.025, 19.764], [-1.295, 6.483, 21.493], [-1.286, 2.986, 22.134], [1.886, 4.748, 22.972]]}}], "notes_on_the_results": {"notes": ["in cell 1 one or more of the contact's atoms have at least four N neighbours, as in their nitride, which the mixed layer's thickness can miss; the barrier is that of this reacted interface", "in its cell the two crystals have mixed, so the interface isn't abrupt: the barrier there is that of the mixed layer found, and not of the contact's own crystal and face, and the interface energy includes the heat of that reaction, as far as this thin cell and short search let it go", "the search could add or remove atoms at the chemical potentials given, as if from a reservoir, and the interface energy includes what that gained; had the two crystals been their only source, with pure elements left over or the alloy's proportions shifted, the same cells would give −0.63 J/m², or less if those elements reacted in turn", "the bulk lattices, and any relaxation that isn't's, with its printed forces, are from older builds, which hold a lanthanide's 4f shell in the core by other PAW files: pslibrary's, with an added f projector"]}, "run_times": ["structure search with the learned potential PET-MAD (98 atoms): 456 s on 16 vCPUs (AMD EPYC).", "r²SCAN relaxation in our DFT code (98 atoms): 378 s on 16 vCPUs (Intel Xeon).", "r²SCAN single point of a contact's cell in our DFT code (98 atoms): 143 s on 16 vCPUs (Intel Xeon).", "r²SCAN single point of the bulk semiconductor in our DFT code (4 atoms): 4 s on 16 vCPUs (AMD EPYC).", "r²SCAN single points of the bulk references in our DFT code, 3 runs (2 to 12 atoms): 5 to 15 s each on 8 vCPUs (AMD EPYC, Intel Xeon).", "r²SCAN single points of the bulk references in our DFT code, 4 runs (1 to 4 atoms): 4 to 7 s each on 16 vCPUs (AMD EPYC, Intel Xeon)."]}